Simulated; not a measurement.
{"reaction": "[WOF₄(H₂O)] + HF ⇌ [WF₅(OH)] + H₂O", "what": "Exchange of hydroxide, oxide or water for HF, to give W(VI) with 5 × fluoride, at a net charge of 0", "ligand": {"name": "fluoride", "as_a_neutral_molecule": "HF", "SMILES_without_its_movable_protons,_and_with_its_donors_numbered": "[F-:1]"}, "about": "An equilibrium in water at 25 °C and infinite dilution, of the sort that decides what wet etches, cleans and polishes dissolve and keep in solution. A complex here has one central atom, and is given in its lowest form found, with whatever number of bound waters that has. Ions and ligands are crossed to fill series, so many of these species would really precipitate, polymerise or react further, or form too slowly to be seen, and none of that is considered.", "series": ["Exchange of hydroxide, oxide or water for HF, to give M(VI) with 5 × fluoride, at a net charge of 0", "Exchange of hydroxide, oxide or water for L, with a charge of 0, to give W(VI) with 5 × L, at a net charge of 0", "Exchange of hydroxide, oxide or water for HF, to give W(VI) with n × fluoride, at a net charge of 0", "Exchange of hydroxide, oxide or water for HF, to give W(VI) with 5 × fluoride, at a net charge of q"], "method": {"solvent": "There are two models of the water, both inside a continuum. The fuller one gives each solute 12 explicit outer waters, beyond any that are bound to its centre. The other has no outer waters. The continuum has no hydrogen bonds, and hydrates small or highly charged ions too weakly, so without outer waters a reaction that neutralises charge is often too favourable by many powers of ten.", "structures": "The learned potential OrbMol-v2, with a cheap continuum and corrections from DFT, searched the number of bound waters, the donors, the protons' places, the shape and the conformation. The lowest forms were then relaxed in B3LYP-D4 by PySCF, in C-PCM water with SMD's radii, with def2-SVP on H to F, def2-TZVP on heavier atoms (less the main groups' f functions), and diffuse functions on N, chalcogens and halogens. They were ranked by their free energy in ωB97M-V, the main method, less 8 kJ/mol for each bound water, which is our estimate of its gain from outer waters. The lowest was given outer waters, as were any close second and any likely form with one or two more bound waters, which may last only among outer ones. The lowest of those was then taken, by that method and the potential's vibrations, or by DFT's own where those were in doubt. It's used in every method. The model with no outer waters uses the form from which that cluster was begun, which needn't be its own lowest. Except under its clusters, a species is described below as it is with no outer waters.", "outer_waters": "The learned potential searched about 250 arrangements of the outer waters on that form, and B3LYP-D4 relaxed the whole of the likeliest cluster in which the solute keeps its protons and ligands. Its vibrations are from one-sided differences of DFT's forces, less the potential's estimate of their anharmonic error. A solute X has the chemical potential of X(H₂O)₁₂, less that of (H₂O)₁₂ at a twelfth of the liquid's concentration. One minimum so stands for the liquid's many arrangements. Bound waters may come off as it relaxes, which leaves more than 12 outer ones, and those further ones are subtracted at water's own chemical potential. The solute's conformation isn't searched again among the waters, so it may keep an inner hydrogen bond that they would really open. A free ligand, or an ion with only water's ligands, usually has the mean of two or three independent searches. Any CCSD(T) value with outer waters is ωB97M-V's, plus what CCSD(T) changes in the reaction without them, in which each proton is for this counted as H₃O⁺ less H₂O. There is none if a species has another form among the waters.", "free_energies": "All methods share the terms for nuclear motion: a rigid rotor with B3LYP-D4's unscaled harmonic vibrations, from differences of its forces, with Grimme's free-rotor entropy for modes under about 100 cm⁻¹. Small imaginary wavenumbers, which waters' nearly free turns often give, count as real. The terms include the spin's multiplicity and the symmetry number, which for a complex and its clusters is that of its donors on the nearest ideal polyhedron, halved if it's chiral and its ligand isn't. A linear complex has the whole molecule's, if that is larger. Other forms, conformers and orbital degeneracy aren't counted. Solutes are at 1 mol/L, and water is the pure liquid.", "stand_ins": "So it searched again, with a closed-shell element standing in for the centre, for the outer waters of [WOF₄(H₂O)], and for the outer waters of [WF₅(OH)]. DFT relaxed both results with the real element, and the second was taken if it was clearly lower or a new form.", "energies": "Final energies are single points by PySCF, in the def2-TZVPD basis with density fitting, in SMD's continuum of water at 25 °C, with SMD18's radii for Br and I and at least 2 Å for each metal. Elements past Kr have def2's scalar-relativistic core potentials, and there is no other relativity, no spin–orbit coupling and no counterpoise correction. The second continuum is C-PCM, with 1.2 times the van der Waals radii (1.32 Å for H, and at least 2.4 Å for metals) and no surface tensions. The values in a vacuum are on the same structures. There most ions with two or more negative charges don't bind their last electrons, which only the basis holds in. CCSD(T) is a composite estimate of its basis limit in a vacuum, with ωB97M-V's solvation energy added: Hartree–Fock in quadruple zeta, MP2's correlation extrapolated from triple and quadruple zeta (both by PySCF), and Psi4's DLPNO-CCSD(T) less its local MP2 in triple zeta, with its normal cut-offs, but for a tight one on pairs and looser ones on triples. The bases are jun-cc-pV(n+d)Z for H, B to F and Al to Cl, cc-pwCVnZ for the d block, and aug-cc-pwCVnZ less its highest diffuse shell for the heavier p block, with core potentials from Cu on. The d block's outer cores and the heavier p block's d shells are correlated, and other cores are frozen. On 14 small reactions of ours, the local approximation was 0.014 eV (0.6% of their mean size) from canonical CCSD(T) on average, and at most 0.04 eV (3%), and bound every complex a little too weakly. The local approximation can err more for a metal's oxo ions than for other species. On seven such reactions it was within 0.04 eV of canonical CCSD(T) for four, and off by 1.0, 2.2 and 2.3 powers of ten for the rest, the last being for HMnO₄'s pKa with no outer waters, which it puts at −2.0 against the canonical −4.3 (about 50% off).", "water": "With outer waters, a water molecule's chemical potential is the step from (H₂O)₁₂ to (H₂O)₁₃, by the means of about 16 searches of each. Without them, it's that of one molecule in the continuum, at 55.34 mol/L.", "properties": "Charges, spins and Wiberg's bond orders are of ωB97M-V's orbitals in SMD, in intrinsic atomic orbitals that are built on the free atoms' Hartree–Fock orbitals. The frontier levels are that calculation's too, where the lowest empty one is often a diffuse state, and the dipole is about the centre of mass.", "tests": "Of 464 species that were searched again with twice the starts, 13 came out over 14 kJ/mol lower with outer waters, which is 2.5 powers of ten in a constant, and 13 as much higher. The largest fall was 25 kJ/mol. Of 925 searches of outer waters on ions that had several, 1 ended over 25 kJ/mol above their middle one, or the lower of two. Such a stray is left out, but wouldn't be noticed in a complex with a ligand, which nearly always has only one. In 189 reactions with no outer waters, ωB97M-V/def2-QZVPPD was 2.9 kJ/mol from the main method on average (4.2% of their free energies' mean size). In 189 reactions with no outer waters, ωB97M-V by Psi4 was 0.9 kJ/mol from the main method on average (1.3% of their free energies' mean size).", "runs": "The runs below include those on rival forms, whose warnings needn't apply to the forms that are used."}, "no_value_with_outer_waters": "No cluster of [WF₅(OH)] lasted in DFT: in 5 attempts, a hydroxide or hydronium ion split off.", "results": [{"model": "with no outer waters", "equation": "[WOF₄(H₂O)] + HF ⇌ [WF₅(OH)] + H₂O", "known_error": "We found too few measured constants of this sort to check it. As a rough guide, this is the check of our binding constants. Against 553 binding constants that were measured, or follow from measured constants, ωB97M-V's values with no outer waters were 9.3 powers of ten off on average (185% of their mean size), with a mean error of +9.3.", "log₁₀ K of exchange": {"ωB97M-V": -9.4, "PBE0-D3(BJ)": -8.7, "r²SCAN-D4": -6.7, "LC-ωPBE-D3(BJ)": -8.4, "CCSD(T)": -15.4}, "agreement": "The 5 methods agree in sign, and span 8.7, or 93% of ωB97M-V's value. They share the structures and the model of the water, whose errors aren't in that spread.", "in_another_continuum": {"ωB97M-V in C-PCM": -9.5}}], "free_energy's_parts_kJ_per_mol": {"ωB97M-V energy in a vacuum": 37.4, "ωB97M-V SMD solvation": 7.6, "B3LYP-D4 nuclear motion, with spin and symmetry": 8.8, "total with no outer waters": 53.9}, "species": [{"species": "[WOF₄(H₂O)]", "spin": "singlet", "coordination_number": 6, "shape": "distorted octahedral", "opposite_each_other": ["F and F", "F and F", "H₂O and O"], "bonds_to_the_centre": [{"donor": "F", "B3LYP-D4_lengths_Å": [1.881, 1.882, 1.884, 1.885], "ωB97M-V_bond_orders": [0.71, 0.71, 0.71, 0.71]}, {"donor": "O", "B3LYP-D4_lengths_Å": [1.693], "ωB97M-V_bond_orders": [1.91]}, {"donor": "H₂O", "B3LYP-D4_lengths_Å": [2.295], "ωB97M-V_bond_orders": [0.23]}], "ωB97M-V_charges_e": {"W": 2.35, "F, on average": -0.5, "O": -0.53, "H₂O": 0.16}, "most_positive_proton": {"on": "O", "ωB97M-V_charge_e": 0.449, "B3LYP-D4_bond_length_Å": 0.973}, "ωB97M-V_levels_eV": {"highest filled": -12.825, "lowest empty": -1.131}, "ωB97M-V_dipole_D": 6.41, "ωB97M-V_SMD_solvation_energy_kJ_per_mol": -59.8, "CCSD_T1_diagnostic": 0.0203, "B3LYP-D4_zero_point_energy_kJ_per_mol": 95.4, "symmetry_number": 4, "searched": {"relaxations by the learned potential": 352, "constitutions ranked by DFT": 14, "forms that DFT began to relax": 5}, "its_clusters_with_outer_waters": [{"hydrogen_bonds_given_to_the_outer_waters": 2, "hydrogen_bonds_taken_from_them": 2, "ωB97M-V_charge_on_them_e": 0.17, "B3LYP-D4_bonds_to_the_centre_Å": {"F": [1.88, 1.884, 1.884, 1.902], "O": [1.702], "H₂O": [2.2]}, "ωB97M-V_chemical_potential_less_that_with_no_outer_waters_kJ_per_mol": 9.1}]}, {"species": "HF", "spin": "singlet", "most_positive_proton": {"on": "F", "ωB97M-V_charge_e": 0.511, "B3LYP-D4_bond_length_Å": 0.936}, "ωB97M-V_most_negative_donor's_charge_e": -0.51, "ωB97M-V_levels_eV": {"highest filled": -14.327, "lowest empty": 2.126}, "ωB97M-V_dipole_D": 2.17, "ωB97M-V_SMD_solvation_energy_kJ_per_mol": -17.9, "CCSD_T1_diagnostic": 0.01, "B3LYP-D4_zero_point_energy_kJ_per_mol": 23.4, "symmetry_number": 1, "searched": {"relaxations by the learned potential": 88, "constitutions ranked by DFT": 1, "forms that DFT began to relax": 1}, "its_clusters_with_outer_waters": [{"hydrogen_bonds_given_to_the_outer_waters": 1, "hydrogen_bonds_taken_from_them": 2, "ωB97M-V_charge_on_them_e": 0.17, "ωB97M-V_chemical_potential_less_that_with_no_outer_waters_kJ_per_mol": -12.1}, {"hydrogen_bonds_given_to_the_outer_waters": 1, "hydrogen_bonds_taken_from_them": 1, "ωB97M-V_charge_on_them_e": 0.16, "ωB97M-V_chemical_potential_less_that_with_no_outer_waters_kJ_per_mol": -9.1}, {"hydrogen_bonds_given_to_the_outer_waters": 1, "hydrogen_bonds_taken_from_them": 2, "ωB97M-V_charge_on_them_e": 0.17, "ωB97M-V_chemical_potential_less_that_with_no_outer_waters_kJ_per_mol": -8.6}]}, {"species": "[WF₅(OH)]", "spin": "singlet", "coordination_number": 6, "shape": "octahedral", "opposite_each_other": ["F and F", "F and F", "F and OH"], "bonds_to_the_centre": [{"donor": "F", "B3LYP-D4_lengths_Å": [1.871, 1.871, 1.871, 1.871, 1.891], "ωB97M-V_bond_orders": [0.75, 0.75, 0.75, 0.75, 0.68]}, {"donor": "OH", "B3LYP-D4_lengths_Å": [1.79], "ωB97M-V_bond_orders": [1.24]}], "ωB97M-V_charges_e": {"W": 2.47, "F, on average": -0.47, "OH": -0.1}, "most_positive_proton": {"on": "O", "ωB97M-V_charge_e": 0.483, "B3LYP-D4_bond_length_Å": 0.974}, "ωB97M-V_levels_eV": {"highest filled": -13.652, "lowest empty": -1.69}, "ωB97M-V_dipole_D": 6.94, "ωB97M-V_SMD_solvation_energy_kJ_per_mol": -39.3, "CCSD_T1_diagnostic": 0.0216, "B3LYP-D4_zero_point_energy_kJ_per_mol": 63.2, "symmetry_number": 4, "searched": {"relaxations by the learned potential": 352, "constitutions ranked by DFT": 13, "forms that DFT began to relax": 8}, "other_forms": [{"form": "[WF₅(OH)(H₂O)]", "spin": "singlet", "shape": "pentagonal bipyramidal", "donors": {"F": 5, "H₂O": 1, "OH": 1}, "free_energy_above_it_with_no_outer_waters_kJ_per_mol": {"ωB97M-V": 21.7, "PBE0-D3(BJ)": 27.4, "r²SCAN-D4": 18.0, "LC-ωPBE-D3(BJ)": 32.6}}], "B3LYP-D4_harmonic_wavenumbers_cm⁻¹": "121 126 172 194 197 242 276 300 302 440 454 595 614 632 633 685 845 3740", "B3LYP-D4_atoms_Å": "W 0.000 0.000 0.000; F 1.864 0.135 0.078; F -0.149 1.731 0.694; F 0.152 -1.810 -0.451; F 0.107 -0.575 1.799; F -1.850 -0.211 0.177; O -0.093 0.544 -1.703; H -0.133 0.843 -2.629"}], "run_times": ["a search by a learned potential (OrbMol-v2, with a cheap continuum), with single points by B3LYP-D4 in C-PCM water in PySCF, 4 runs (2 to 14 atoms): 18 to 127 s each on 8 vCPUs (AMD EPYC, Intel Xeon).", "relaxation of the likeliest forms by B3LYP-D4 in C-PCM water, in PySCF, 3 runs (9 to 12 atoms): 103 to 227 s each on 8 vCPUs (AMD EPYC, Intel Xeon).", "a search by a learned potential (OrbMol-v2, with a cheap continuum), with single points and forces by B3LYP-D4 in C-PCM water in PySCF, 2 runs (14 to 15 atoms): 106 to 124 s each on 8 vCPUs (Intel Xeon).", "relaxation of the likeliest forms by B3LYP-D4 in C-PCM water, in PySCF, 2 runs (2 to 3 atoms): 16 to 17 s each on 4 vCPUs (AMD EPYC).", "vibrations by B3LYP-D4 in C-PCM water, in PySCF, 6 runs (2 to 11 atoms): 5 to 331 s each on 4 vCPUs (AMD EPYC).", "def2-TZVPD single points in PySCF, in four functionals in SMD water, and in ωB97M-V also in C-PCM and a vacuum, 9 runs (2 to 11 atoms): 9 to 260 s each on 4 vCPUs (AMD EPYC).", "a search for forms with more bound waters by a learned potential (OrbMol-v2, with a cheap continuum), with single points by B3LYP-D4 in C-PCM water in PySCF (12 atoms): 24 s on 8 vCPUs (Intel Xeon).", "a search of outer waters by a learned potential (OrbMol-v2, with a cheap continuum), 6 runs (38 to 47 atoms): 374 to 828 s each on 32 vCPUs (AMD EPYC, Intel Xeon).", "relaxation with outer waters by B3LYP-D4 in C-PCM water, in PySCF, 9 runs (38 to 47 atoms): 313 to 1,198 s each on 16 vCPUs (AMD EPYC, Intel Xeon).", "a search of outer waters by a learned potential (OrbMol-v2, with a cheap continuum), with a closed-shell stand-in for the centre, 3 runs (44 to 47 atoms): 962 to 1,285 s each on 32 vCPUs (AMD EPYC, Intel Xeon).", "vibrations with outer waters by B3LYP-D4 in C-PCM water, in PySCF, 5 runs (38 to 45 atoms): 856 to 1,802 s each on 32 vCPUs (AMD EPYC, Intel Xeon).", "def2-TZVPD single points in PySCF, in three functionals in SMD water (45 atoms): 1,129 s on 16 vCPUs (AMD EPYC).", "def2-TZVPD single points in PySCF, in three functionals in SMD water, 3 runs (38 atoms): 551 to 857 s each on 8 vCPUs (AMD EPYC, Intel Xeon)."]}